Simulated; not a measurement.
{"formula": "K4NaZn3F12", "space_group": "Im-3m", "property": "Bader charges", "method": {"name": "r²SCAN, with Bader's analysis of the density", "program": "our DFT code", "known_error": "In our tests on over 100 crystals, our DFT code's and VASP's mean charges of an element differed by 0.01 e in the median, and by about 0.3 e at most, in perchlorates, where our DFT code's match a calculation with all the electrons."}, "notes": ["A Bader charge is not an oxidation state: in a salt it's usually smaller, and in an alloy it also counts how the atoms share the space.", "Our own script averages the atoms' charges, and gives any maximum of the density on a bond between two like atoms of a non-metal or metalloid to those atoms.", "Electrons between the atoms, as in an electride, count as an atom's unless the density has a maximum there.", "The remaining notes are on the crystal's structure and ground state.", "Without a U, r²SCAN can turn an insulating oxide or halide with moments into a metal.", "r²SCAN can give a metal moments that are too large, or that the real one lacks, and can choose the wrong order."], "caution": "The crystal's structure or ground state is in some doubt; see the notes after the results.", "values": {"mean_charges_e": {"K": 0.9, "Na": 0.9, "Zn": 1.6, "F": -0.77}, "mean_basin_volumes_Å3": {"K": 18.1, "Na": 7.2, "Zn": 7.9, "F": 14.0}}, "structure": {"cell": {"a": 8.16}, "sites": [["K", "8c", 0.25, 0.25, 0.25], ["Na", "2a", 0, 0, 0], ["Zn", "6b", 0, 0.5, 0.5], ["F", "12d", 0.25, 0, 0.5], ["F", "12e", 0.2682, 0, 0]], "relaxed_in": "r²SCAN", "starting_structure": "a calculated one from the Alexandria database"}, "ground_state": {"method": "r²SCAN", "program": "our DFT code", "energy_above_hull_meV_per_atom": 0, "magnetic_order": "ferromagnetic", "kind_of_order_is_decided_in_this_method": false}, "notes_on_the_results": {"notes": ["The remaining notes are on the crystal's structure and ground state.", "The ground state's Fermi level lies about 0.2 eV below a gap of about 5.7 eV, with 1 hole between them for every 20 atoms. A functional without exact exchange, or a high symmetry, can spread out a carrier that the real crystal traps."]}, "run_times": {"this_property": ["Our DFT code, r²SCAN single point with Bader charges (20 atoms, 7×7×7 k-mesh, spin-polarised): 18 s on 16 vCPUs (Intel Xeon)."]}}